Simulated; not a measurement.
{"formula": "MgZnS2", "space_group": "Pmn2_1", "property": "electronic permittivity and Born charges", "method": {"name": "HSE06 perturbation theory, with the ions held, on the structure from r²SCAN", "program": "dft", "known_error": "In our tests of HSE06 on 19 crystals without moments, the electronic permittivity was typically 2% from the measured one, and at worst 35% too low."}, "notes": ["The indices and the reflectance, at normal incidence, hold well below the gap and above the vibrations, and the polarisability is by Clausius and Mossotti's relation. A single permittivity is a mean over directions, and the single index and the reflectance follow from the mean electronic permittivity. The principal indices are listed lowest first, and the birefringence is their spread.", "Tensors have x along a and y in the plane of a and b, and a Born tensor is that of the atom at its site's listed position, with a row for each direction of the field. An element's sites are numbered in the structure's order.", "The structure's stability wasn't tested in HSE06.", "The remaining notes are on the crystal's structure and ground state.", "The gap in r²SCAN is typically 20 to 30% too narrow, by our tests."], "caution": "Some of these results are doubtful; see the notes after them.", "structure": {"cell": {"a": 3.906, "b": 6.812, "c": 6.344}, "sites": [["Mg", "2a", 0, 0.0871, 0], ["Zn", "2a", 0, 0.4197, 0.4992], ["S", "2a", 0, 0.0943, 0.6158], ["S", "2a", 0, 0.427, 0.1282]], "relaxed_in": "r²SCAN", "starting_structure": "a calculated one from the Alexandria database"}, "values": {"electronic_permittivity": 4.37, "refractive_index": 2.09, "principal_refractive_indices": [2.073, 2.089, 2.105], "birefringence": 0.032, "reflectance_below_the_gap": 0.124, "electronic_polarisability_Å3_per_formula_unit": 10.7, "electronic_permittivity_tensor": [[4.37, 0, 0], [0, 4.3, 0], [0, 0, 4.43]], "born_charges_e": [{"site": "Mg", "mean": 1.93, "tensor": [[1.83, 0, 0], [0, 2.0, -0.13], [0, 0.05, 1.96]]}, {"site": "Zn", "mean": 2.0, "tensor": [[2.05, 0, 0], [0, 1.87, -0.11], [0, 0.06, 2.07]]}, {"site": "S1", "mean": -1.94, "tensor": [[-1.78, 0, 0], [0, -2.1, 0.08], [0, 0.04, -1.94]]}, {"site": "S2", "mean": -1.99, "tensor": [[-2.1, 0, 0], [0, -1.77, 0.09], [0, 0.04, -2.1]]}]}, "ground_state": {"method": "r²SCAN", "program": "dft", "energy_above_hull_meV_per_atom": 26, "magnetic_order": "none"}, "notes_on_the_results": {"notes": ["Those differ slightly, which adds to the error of any difference between the runs, and can by itself fail a check.", "The field's k-mesh was a little too coarse. So HSE06's response is corrected by two thirds of the change that r²SCAN shows from that mesh to a converged one, since HSE06's electronic permittivity changed by about that share in our tests. Uncorrected, the mean electronic permittivity is 4.24."]}, "run_times": {"this_property": ["HSE06 single point (8 atoms, 16 k-points): 18 s on 16 vCPUs (Intel Xeon).", "HSE06 DFPT permittivity and Born charges with their ground state (8 atoms, 16 k-points): 2.9 min on 16 vCPUs (AMD EPYC).", "r²SCAN DFPT permittivity and Born charges with their ground state (8 atoms, 16 k-points): 30 s on 4 vCPUs (AMD EPYC).", "r²SCAN DFPT permittivity and Born charges with their ground state (8 atoms, 54 k-points, further k-points of its own for the field's response): 34 s on 4 vCPUs (AMD EPYC).", "Together these used 55 vCPU-minutes."]}}